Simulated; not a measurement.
{"title": "an adsorbed WO₂ taking O from the terrace, and leaving as WO₃, on W(110) with 1 O on the cell's terrace", "sort": "a metal adatom's uptake of a ligand, and its desorption", "process": "chemical etching, by neutral molecules or atoms in a vacuum, with no ions, light or solvent", "equation": "*WO₂ + *O → WO₃(g)", "notation": "A star marks an atom or group that is bound to the metal, and (g) one molecule in the gas. The adatom is written with every ligand that touches it, whether or not that also touches the terrace.", "surface": "W(110), with one W adatom as *WO₂, and 1 further O on the terrace in each cell (0.9 per nm²). A learned potential relaxed 240 arrangements, and DFT 3 of the lowest that have just those ligands on the adatom, a further O near it and a whole terrace. The lowest that kept those ligands and the terrace in DFT began the search for paths. But the energies count from a form that r²SCAN+rVV10 puts about 0.32 eV lower. It came from a later check, which compared the minima that DFT had already met with any new ones that a learned potential proposed and DFT relaxed, with the further O at any distance. Another may be lower still.", "series": [{"series": "A metal's adatom takes a ligand from the terrace and desorbs (the element that it takes: O; the atoms of that element that it already has: 2; its other ligands, which are O atoms: 0; the atoms of that element on the cell's terrace: 1)", "what_changes": "the metal and its face", "here": "W on W(110)"}, {"series": "A metal's adatom takes a ligand from the terrace and desorbs (the metal and its face: W on W(110); the atoms of that element that it already has: 2; its other ligands, which are O atoms: 0; the atoms of that element on the cell's terrace: 1)", "what_changes": "the element that it takes", "here": "O"}, {"series": "A metal's adatom takes a ligand from the terrace and desorbs (the metal and its face: W on W(110); the element that it takes: O; its other ligands, which are O atoms: 0; the atoms of that element on the cell's terrace: 1)", "what_changes": "the atoms of that element that it already has", "here": 2}, {"series": "A metal's adatom takes a ligand from the terrace and desorbs (the metal and its face: W on W(110); the element that it takes: O; the atoms of that element that it already has: 2; its other ligands, which are O atoms: 0)", "what_changes": "the atoms of that element on the cell's terrace", "here": 1}], "method": {"slab": "The slab was cut from the bulk crystal, with 4 atomic layers. The lowest 2 are held at the bulk's places. For this record DFT relaxed all but the 32 held atoms of the slab's 68 (W₆₅O₃), in a periodic cell of 10.95 by 10.95 Å at 109° (1.13 nm²) that is 22.5 Å high.", "dft": "Plane-wave PAW DFT, with a cutoff of 540 eV (around which the plane waves fade out), a 3×3 mesh of k-points centred on Γ, Gaussian smearing of 0.2 eV and a dipole correction. Each gas is one molecule in a box, at the same cutoff. Structures were converged on r²SCAN+rVV10's own forces, to 0.03 eV/Å unless a doubt says otherwise, by our optimiser, in which a learned potential only chooses the next point. Each energy is then a single point with a search for lower electronic states, magnetic ones included. The values in rev-vdW-DF2 and RPBE are such single points on r²SCAN+rVV10's structures, and not those methods' own minima or saddles. RPBE has no dispersion term, so can put a state that dispersion binds, as it does a large adsorbed molecule, far too high.", "search": "Paths were searched with the potential PET-MAD (PET-MAD-S 1.6, learned from r²SCAN without spin), with D3(BJ) added. From 2 choices of reacting atoms it relaxed 95 poses with the bonds half made, tried to climb from 4 of them to saddles, and drove the bonds from 10 other starts, and found 11 paths, repeats included. The choices were of these sorts: with O pulled along the terrace; with O pulled off the terrace. 4 of the lowest paths were then tried in DFT. The record gives the lowest, preferring those without side reactions. Each saddle has a negative curvature in DFT, and was followed down on both sides. A lower path, or another reaction altogether, may exist. Beside those counts, a second search from 22 new starts, with another learned potential, offered DFT two further paths. The path that is given came from it. The path leaves out a move of over 1 Å on the terrace. So a learned potential tried 263 hops, turns and uptakes, in search of a whole route, with any minima that the terrace's symmetry or an exchange of like atoms relates taken as one. DFT sized 2 routes, by a few steps of relaxation at new minima, and across the proposed modes of new saddles.", "zero_point_terms": "They are harmonic, from the vibrations of 8 atoms at and around the reacting bonds, with all the others held.", "warnings": "The optimiser's points go through the program's interface for dynamics, which can warn of a trajectory's energy whenever the search jumps to an unrelated structure. A real change of electronic state at a given structure shows against its single point, and is then listed as a doubt."}, "known_errors": ["This sort of step hasn't been checked against measurements. In a related check of 14 measured bonds of H, O, Cl and I atoms to metals, r²SCAN+rVV10 overbound by a mean 12% (28% in the four with a halogen), where RPBE erred by 5%.", "In 25 such steps whose site and path were searched again, from other seeds and harder, the barrier moved by a mean 0.09 eV (16%). It fell by 0.1 to 0.2 eV in four, and rose by 0.1 to 0.5 eV in six. ", "Energies are electronic ones, extrapolated to no smearing, with no zero-point, thermal or entropy terms and no spin–orbit coupling. They hold for this slab and coverage, and the slab's size wasn't varied for this case.", "The adatom stands for one that a step edge, an ion or earlier etching has supplied, and the cost of making it isn't included. Real metals often etch through a thicker reacted layer, or as dimers and trimers, which weren't calculated."], "reacting_bonds": {"mechanism_searched": "The adatom binds one more O, which may also stay bound to the terrace. The path ends at the adsorbed WO₃, if that has a minimum, and the desorption is then given only as an energy.", "bonds_to_form": ["W65–O68"], "bonds_free_to_break_or_stay": ["W64–O68", "W60–O68", "W59–O68"]}, "outcome": "One saddle was found on the path. The step's largest rise is from the surface before the step to the products apart. The barrier counts from before a move of 5.3 Å to the path's start, whose own saddle wasn't located. At the path's end the new ligand is on 3 terrace atoms.", "values": [{"quantity": "barrier", "definition": "The energy of the saddle less that of the surface before the step. The path itself starts 0.68 eV above the latter, and no saddle between those two was converged.", "eV": {"r²SCAN+rVV10": 1.47, "rev-vdW-DF2": 1.44, "RPBE": 1.58}, "agreement": "The slab's 2 methods with dispersion span 0.03 eV, or 2% of r²SCAN+rVV10's value.", "zero_point_term_to_add_eV": {"r²SCAN+rVV10": -0.03}}, {"quantity": "reverse barrier", "definition": "The energy of the saddle less that of the path's end.", "eV": {"r²SCAN+rVV10": 0.26, "rev-vdW-DF2": 0.26, "RPBE": 0.19}, "agreement": "The slab's 2 methods with dispersion span 0.00 eV, or 0% of r²SCAN+rVV10's value.", "zero_point_term_to_add_eV": {"r²SCAN+rVV10": -0.01}}, {"quantity": "largest rise", "definition": "Each method's own largest rise from one state to a later one, between the reactants and the products, among the states that it calculated. In r²SCAN+rVV10 it's from the surface before the step to the products apart.", "eV": {"r²SCAN+rVV10": 7.76, "rev-vdW-DF2": 7.05, "RPBE": 5.62}, "agreement": "The slab's 2 methods with dispersion span 0.71 eV, or 9% of r²SCAN+rVV10's value.", "zero_point_term_to_add_eV": {"r²SCAN+rVV10": -0.02}}, {"quantity": "reaction energy", "definition": "The energy of the products apart less that of the surface before the step. It's negative where the step releases energy. The surface after was relaxed from this path's end, and may not be in its lowest form.", "eV": {"r²SCAN+rVV10": 7.76, "rev-vdW-DF2": 7.05, "RPBE": 5.62}, "agreement": "The slab's 2 methods with dispersion agree on the sign, and span 0.71 eV, or 9% of r²SCAN+rVV10's value. RPBE, without dispersion, has the same sign as r²SCAN+rVV10.", "zero_point_term_to_add_eV": {"r²SCAN+rVV10": -0.02}}, {"quantity": "reaction energy before anything leaves", "definition": "The energy of the path's end less that of the surface before the step. The path's end may not be the adsorbed product's lowest form.", "eV": {"r²SCAN+rVV10": 1.21, "rev-vdW-DF2": 1.19, "RPBE": 1.39}, "agreement": "The slab's 2 methods with dispersion agree on the sign, and span 0.02 eV, or 2% of r²SCAN+rVV10's value. RPBE, without dispersion, has the same sign as r²SCAN+rVV10.", "zero_point_term_to_add_eV": {"r²SCAN+rVV10": -0.01}}, {"quantity": "desorption energy of what leaves", "definition": "The energy of the products apart less that of the path's end. It includes the surface's relaxation afterwards, and no barrier to it was searched for. The path's end may not be the adsorbed product's lowest form.", "eV": {"r²SCAN+rVV10": 6.55, "rev-vdW-DF2": 5.86, "RPBE": 4.22}, "agreement": "The slab's 2 methods with dispersion agree on the sign, and span 0.69 eV, or 11% of r²SCAN+rVV10's value. RPBE, without dispersion, has the same sign as r²SCAN+rVV10.", "zero_point_term_to_add_eV": {"r²SCAN+rVV10": -0.01}}, {"quantity": "reaction energy to the lowest adsorbed product found", "definition": "The energy of the lowest adsorbed product of a separate search, to which no path was calculated, less that of the surface before the step. In it the adatom is on 4 terrace atoms, and has O at 1.71 Å (clear of the terrace), O at 1.87 Å (on 1 terrace atom) and O at 1.92 Å (on 2 terrace atoms).", "eV": {"r²SCAN+rVV10": 1.13, "rev-vdW-DF2": 1.05, "RPBE": 0.82}, "agreement": "The slab's 2 methods with dispersion agree on the sign, and span 0.08 eV, or 7% of r²SCAN+rVV10's value. RPBE, without dispersion, has the same sign as r²SCAN+rVV10."}, {"quantity": "desorption energy from the lowest adsorbed product found", "definition": "The energy of the products apart less that of this adsorbed product. No barrier to it was searched for.", "eV": {"r²SCAN+rVV10": 6.63, "rev-vdW-DF2": 5.99, "RPBE": 4.79}, "agreement": "The slab's 2 methods with dispersion agree on the sign, and span 0.64 eV, or 10% of r²SCAN+rVV10's value. RPBE, without dispersion, has the same sign as r²SCAN+rVV10."}], "rate_constants": {"about": "log₁₀ of rates in s⁻¹ over one saddle at one site, by harmonic transition-state theory. Each takes its method's energies, and r²SCAN+rVV10's quantum vibrations of the atoms that the zero-point terms cover, with those under 50 cm⁻¹ raised to that. The spread is that of the methods with dispersion. It isn't the whole error, since tunnelling, other paths, anharmonic motion and the other atoms' entropy are left out. None is given where a barrier is too low for the theory, or from a molecule that the method binds by under 3kT. They haven't been checked against measurements, and aren't rates of growth or etching.", "tables": [{"of": "From the surface before the step over the saddle. The products lie above this saddle, so the whole step can be far slower.", "rates": [{"celsius": 25, "log10_per_second": {"r²SCAN+rVV10": -11.4, "rev-vdW-DF2": -11.0, "RPBE": -13.3}, "spread_in_decades": 0.4}, {"celsius": 250, "log10_per_second": {"r²SCAN+rVV10": -0.8, "rev-vdW-DF2": -0.5, "RPBE": -1.9}, "spread_in_decades": 0.3}, {"celsius": 600, "log10_per_second": {"r²SCAN+rVV10": 4.9, "rev-vdW-DF2": 5.0, "RPBE": 4.2}, "spread_in_decades": 0.1}]}, {"of": "Backwards from the path's end over the saddle.", "rates": [{"celsius": 25, "log10_per_second": {"r²SCAN+rVV10": 8.6, "rev-vdW-DF2": 8.6, "RPBE": 9.8}, "spread_in_decades": 0.0}, {"celsius": 250, "log10_per_second": {"r²SCAN+rVV10": 10.4, "rev-vdW-DF2": 10.4, "RPBE": 11.1}, "spread_in_decades": 0.0}, {"celsius": 600, "log10_per_second": {"r²SCAN+rVV10": 11.4, "rev-vdW-DF2": 11.4, "RPBE": 11.8}, "spread_in_decades": 0.0}]}]}, "states": {"about": "All of these are r²SCAN+rVV10's, unless a key names another method. An atom's number is its place in the cell, and a bonded neighbour is any atom within about 1.3 times the sum of the covalent radii, which at a saddle can be a mere contact. Energies count from the surface before the step, with any arriving gas far away. An imaginary wavenumber is from DFT's curvature along a direction that the optimiser's model gave, so its size is a lower limit. Where a molecule has no bound empty level, its LUMO is a state of its box. A d band's centre is taken from 10 eV below the Fermi level to 5 eV above. The dipole is the whole cell's, and is positive where its positive end is on top.", "in_order": [{"state": "the surface before the step", "is": "a minimum", "energy_eV": 0.0, "lengths_Å": {"W65–O68": 6.39, "W64–O68": 4.88, "W60–O68": 3.78, "W59–O68": 2.06}, "bonded_neighbours_Å": {"W59": "O68 2.06, 10 W at 2.69 to 3.18", "W60": "10 W at 2.65 to 3.18", "W64": "11 W at 2.56 to 3.26", "W65": "O66 1.91, O67 1.91, W64 2.56, W49 2.56, W61 2.78, W52 2.79", "O68": "W54 2.06, W59 2.06, W55 2.06"}, "bader_charges_e": {"W59": 0.31, "W60": -0.06, "W64": 0.07, "W65": 0.92, "O68": -1.18}, "work_function_eV": 4.86, "d_band_centres_from_the_fermi_level_eV": {"W59": -0.41, "W60": -0.22, "W64": -0.25, "W65": -0.32}, "dipole_e_Å": 0.12}, {"state": "the path's start", "is": "a minimum", "energy_eV": 0.68, "lengths_Å": {"W65–O68": 3.59, "W64–O68": 3.31, "W60–O68": 2.05, "W59–O68": 4.48}, "other_bonds_since_the_reactants": "W49–O66, W57–O68 and W61–O68 formed, and W54–O68 and W55–O68 parted"}, {"state": "the saddle", "is": "a saddle", "energy_eV": 1.47, "lengths_Å": {"W65–O68": 2.97, "W64–O68": 2.47, "W60–O68": 1.97, "W59–O68": 3.95}, "angles_deg": {"W64–O68–W65": 54, "W60–O68–W65": 128, "W59–O68–W65": 94}, "imaginary_wavenumber_per_cm": 217, "bonded_neighbours_Å": {"W59": "10 W at 2.65 to 3.16", "W60": "O68 1.97, 10 W at 2.68 to 3.29", "W64": "O68 2.47, 11 W at 2.51 to 3.24", "W65": "O67 1.81, O66 1.94, W64 2.51, W49 2.59, W52 2.73, W61 3.17", "O68": "W60 1.97, W61 2.09, W64 2.47"}, "bader_charges_e": {"W59": -0.04, "W60": 0.32, "W64": 0.16, "W65": 1.05, "O68": -1.16}, "work_function_eV": 4.68, "dipole_e_Å": 0.24, "other_bonds_since_the_reactants": "W49–O66 and W61–O68 formed, and W54–O68 and W55–O68 parted"}, {"state": "the path's end", "is": "a minimum", "energy_eV": 1.21, "lengths_Å": {"W65–O68": 2.26, "W64–O68": 2.15, "W60–O68": 2.12, "W59–O68": 3.78}, "bonded_neighbours_Å": {"W59": "10 W at 2.65 to 3.16", "W60": "O68 2.12, 10 W at 2.70 to 3.20", "W64": "O68 2.15, 11 W at 2.47 to 3.25", "W65": "O67 1.80, O66 1.99, O68 2.26, W64 2.47, W49 2.60, W52 2.78, W61 3.08", "O68": "W60 2.12, W64 2.15, W61 2.18, W65 2.26"}, "bader_charges_e": {"W59": -0.04, "W60": 0.27, "W64": 0.24, "W65": 1.25, "O68": -1.2}, "work_function_eV": 4.68, "dipole_e_Å": 0.24, "other_bonds_since_the_reactants": "W49–O66 and W61–O68 formed, and W54–O68 and W55–O68 parted"}, {"state": "the surface after the step", "is": "a minimum", "bonded_neighbours_Å": {"W59": "10 W at 2.68 to 3.16", "W60": "10 W at 2.68 to 3.16", "W64": "10 W at 2.68 to 3.16"}, "bader_charges_e": {"W59": -0.06, "W60": -0.06, "W64": -0.06}, "work_function_eV": 4.99, "dipole_e_Å": 0.06}, {"state": "the leaving gas", "is": "a molecule of WO₃", "lengths_Å": {"W65–O68": 1.72}, "bonded_neighbours_Å": {"W65": "O68 1.72, O66 1.72, O67 1.72", "O68": "W65 1.72"}, "bader_charges_e": {"W65": 2.62, "O68": -0.87}, "homo_lumo_gap_eV": {"r²SCAN+rVV10": 2.26}}]}, "structures": {"about": "Positions in Å of the reacting groups and the atoms that hold them, with the vacuum along +z. The minima and saddles are r²SCAN+rVV10's. The slab is periodic in its plane, so two bonded atoms may be printed a cell apart.", "the path's start": "W49 3.65 5.17 12.68; W52 4.64 2.51 12.85; W57 -1.86 5.22 12.66; W59 0.00 0.03 12.62; W60 -0.88 2.61 12.72; W61 0.89 5.19 12.81; W64 1.85 2.49 12.62; W65 2.84 3.63 14.61; O66 2.21 5.43 14.43; O67 4.39 2.66 14.85; O68 -0.62 4.26 13.92", "the saddle": "W49 3.68 5.18 12.68; W52 4.63 2.52 12.82; W57 -1.82 5.20 12.66; W59 -0.01 0.01 12.61; W60 -0.95 2.55 12.69; W61 0.91 5.26 12.77; W64 1.80 2.54 12.68; W65 2.91 3.66 14.63; O66 2.27 5.47 14.40; O67 4.45 2.73 14.87; O68 0.04 3.75 13.91", "the path's end": "W49 3.68 5.16 12.66; W52 4.63 2.54 12.84; W57 -1.87 5.22 12.63; W59 -0.01 0.01 12.60; W60 -0.88 2.63 12.74; W61 0.82 5.24 12.78; W64 1.84 2.49 12.59; W65 2.76 3.65 14.57; O66 2.25 5.56 14.29; O67 4.30 2.77 14.90; O68 0.58 3.47 14.03"}, "run_times": ["search for an adatom's site with the learned potential PET-MAD and D3(BJ), 2 runs (68 atoms): 277 to 532 s each on 16 vCPUs (AMD EPYC, Intel Xeon).", "r²SCAN+rVV10 relaxation, with the learned potential PET-MAD choosing the steps, 9 runs (64 to 68 atoms): 148 to 839 s each on 16 vCPUs (AMD EPYC, Intel Xeon, Intel Xeon 6975P-C).", "r²SCAN+rVV10 single point, with a search for lower electronic states, 12 runs (64 to 68 atoms): 425 to 1,866 s each on 16 vCPUs (AMD EPYC, AMD EPYC 9755, Intel Xeon).", "r²SCAN+rVV10 relaxations of a molecule in the DFT code, from several shapes and spins (4 atoms): 172 s on 8 vCPUs (AMD EPYC).", "search for the step's paths with the learned potential PET-MAD and D3(BJ) (68 atoms): 677 s on 16 vCPUs (Intel Xeon).", "starts for a second search with the learned potential PET-MAD and D3(BJ) (68 atoms): 162 s on 8 vCPUs (AMD EPYC).", "searches for saddles and their ends with a learned potential, and not DFT, 6 runs (68 atoms): 47 to 164 s each on one shared H100.", "single points on a second search's paths with the learned potential PET-MAD and D3(BJ) (68 atoms): 83 s on 4 vCPUs (AMD EPYC).", "r²SCAN+rVV10 search for saddles and their ends in the DFT code, with the learned potential PET-MAD choosing the steps (68 atoms): 3,177 s on 16 vCPUs (Intel Xeon).", "r²SCAN+rVV10 relaxation of a molecule in the DFT code, with the learned potential PET-MAD choosing the steps, 2 runs (4 atoms): 21 to 25 s each on 8 vCPUs (Intel Xeon).", "r²SCAN+rVV10 single point of a molecule in the DFT code, with a search for lower electronic states, 2 runs (4 atoms): 40 to 54 s each on 8 vCPUs (Intel Xeon).", "rev-vdW-DF2 single point of a molecule in the DFT code, with a search for lower electronic states (4 atoms): 18 s on 8 vCPUs (AMD EPYC).", "RPBE single point of a molecule in the DFT code, with a search for lower electronic states (4 atoms): 10 s on 8 vCPUs (Intel Xeon).", "rev-vdW-DF2 single point, with a search for lower electronic states, 2 runs (68 atoms): 331 to 662 s each on 16 vCPUs (AMD EPYC, AMD EPYC 9755).", "RPBE single point, with a search for lower electronic states, 2 runs (68 atoms): 233 to 591 s each on 16 vCPUs (AMD EPYC, AMD EPYC 9755).", "rev-vdW-DF2 single points on 3 structures in the DFT code, with a search for lower electronic states (68 atoms): 1,319 s on 16 vCPUs (AMD EPYC).", "RPBE single points on 3 structures in the DFT code, with a search for lower electronic states (68 atoms): 1,358 s on 16 vCPUs (Intel Xeon).", "r²SCAN+rVV10 force constants by finite differences in the DFT code, 4 runs (64 to 68 atoms): 580 to 3,240 s each on 16 vCPUs (AMD EPYC, AMD EPYC 9755).", "r²SCAN+rVV10 force constants by finite differences in the DFT code (4 atoms): 85 s on 8 vCPUs (AMD EPYC).", "relaxations with a learned potential, and not DFT (68 atoms): 1 s on one shared H100.", "r²SCAN+rVV10 rough relaxation of a proposed saddle across its mode in the DFT code, with the learned potential PET-MAD choosing the steps, 5 runs (68 atoms): 150 to 228 s each on 16 vCPUs (AMD EPYC 9755).", "r²SCAN+rVV10 rough relaxation of a proposed minimum in the DFT code, with the learned potential PET-MAD choosing the steps, 3 runs (68 atoms): 163 to 274 s each on 16 vCPUs (AMD EPYC 9755)."]}